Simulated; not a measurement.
{"formula": "Lu2Co17", "space_group": "P6_3/mmc", "property": "Bader charges", "method": {"name": "r²SCAN, with Bader's analysis of the density", "program": "our DFT code", "known_error": "In our tests on over 100 crystals, our DFT code's and VASP's mean charges of an element differed by 0.01 e in the median, and by about 0.3 e at most, in perchlorates, where our DFT code's match a calculation with all the electrons."}, "notes": ["Sites are numbered by element in the order of the structure's list, and are given only where an element's atoms differ by 0.05 e or more.", "A Bader charge is not an oxidation state: in a salt it's usually smaller, and in an alloy it also counts how the atoms share the space.", "Our own script averages the atoms' charges, and gives any maximum of the density on a bond between two like atoms of a non-metal or metalloid to those atoms.", "Electrons between the atoms, as in an electride, count as an atom's unless the density has a maximum there.", "The remaining notes are on the crystal's structure and ground state.", "r²SCAN can give a metal moments that are too large, or that the real one lacks, and can choose the wrong order."], "structure": {"cell": {"a": 8.197, "c": 8.032}, "sites": [["Lu", "2b", 0, 0, 0.25], ["Lu", "2c", "1/3", "2/3", 0.25], ["Co", "4f", "1/3", "2/3", 0.6081], ["Co", "6g", 0.5, 0, 0], ["Co", "12j", 0.3704, 0.0406, 0.25], ["Co", "12k", 0.1655, 0.331, 0.0178]], "relaxed_in": "r²SCAN", "starting_structure": "a calculated one from the Materials Project"}, "values": {"mean_charges_e": {"Lu": 1.65, "Co": -0.19}, "charges_of_unlike_sites_e": {"Co1": -0.02, "Co2": -0.21, "Co3": -0.19, "Co4": -0.25}, "mean_basin_volumes_Å3": {"Lu": 13.6, "Co": 12.1}}, "ground_state": {"method": "r²SCAN", "program": "our DFT code", "energy_above_hull_meV_per_atom": 0, "magnetic_order": "ferromagnetic"}, "run_times": {"this_property": ["Our DFT code, r²SCAN single point with Bader charges (38 atoms, 6×6×6 k-mesh, spin-polarised): 6.1 min on 16 vCPUs (Intel Xeon)."]}}